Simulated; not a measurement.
{"formula": "CaRh2GaSi", "space_group": "I4mm", "property": "relaxed structure and formation energy", "method": {"name": "r²SCAN", "program": "dft", "known_error": "On alloys and other crystals with few anions or none in our tests, it missed measured formation enthalpies by 0.05 eV per atom and volumes by 1.5% on average. Its competing phases and elements may have used one too. Put on one zero, their energies agreed within 0.13 meV per atom in nine of ten, but about one magnetic run in fifty ended in another state."}, "notes": ["A learned potential took the relaxation's first steps, and DFT finished it. No distortion of lower symmetry was looked for, except any that an order of spins or orbitals brings, so the crystal may be unstable against one.", "The hull is built from a list of measured and predicted phases of these elements, in the same method. Most of those were relaxed by a learned potential and then loosely by DFT, which in a few left the potential's cell as it was.", "In our tests the cohesive energies of 22 transition metals missed by 0.4 eV per atom on average, and a compound carries its elements' errors in proportion.", "The states at the Fermi level are averaged over about 0.1 eV.", "The formation energy is relative to fcc Ca, fcc Rh, α-Ga and diamond Si.", "Our list of phases has no other structure of this formula, so none was compared."], "structure": {"cell": {"a": 4.151, "c": 10.081}, "sites": [["Ca", "2a", 0, 0, 0], ["Rh", "4b", 0, 0.5, 0.242], ["Ga", "2a", 0, 0, 0.3755], ["Si", "2a", 0, 0, 0.6345]], "relaxed_in": "r²SCAN", "before_relaxation": {"source": "a calculated one from the Open Quantum Materials Database", "space_group": "I4mm", "cell": {"a": 4.187, "c": 10.112}, "sites": [["Ca", "2a", 0, 0, 0], ["Rh", "4b", 0, 0.5, 0.2421], ["Ga", "2a", 0, 0, 0.377], ["Si", "2a", 0, 0, 0.634]]}}, "values": {"formation_energy_eV_per_atom": -0.928, "energy_above_hull_meV_per_atom": 0, "cohesive_energy_eV_per_atom": 5.02, "band_gap_eV": 0.0, "states_at_fermi_level_per_eV_per_atom": 0.38, "unenhanced_sommerfeld_coefficient_mJ_per_K2_per_mol_of_atoms": 0.89, "density_g_per_cm3": 6.57, "volume_Å3_per_atom": 17.37, "magnetic_order": "none", "dimensions_of_bonding": 3, "is_polar": true, "nearest_neighbours_Å": {"Rh–Si": 2.34, "Rh–Ga": 2.47, "Ca–Ga": 3.19}, "neighbours": {"Ca": "4 Ga at 3.19 Å, 8 Rh (4 at 3.20 and 4 at 3.33 Å) and 4 Si at 3.23 Å [1 more Si at 3.68 Å]", "Rh": "2 Si at 2.34 Å, 2 Ga at 2.47 Å, 4 Rh at 2.94 Å and 4 Ca (2 at 3.20 and 2 at 3.33 Å)", "Ga": "4 Rh at 2.47 Å, 1 Si at 2.61 Å and 4 Ca at 3.19 Å", "Si": "4 Rh at 2.34 Å, 1 Ga at 2.61 Å and 4 Ca at 3.23 Å [1 more Ca at 3.68 Å]"}, "lowest_mixture_of_other_formulas": [{"formula": "CaRh2Ga2", "space_group": "I4/mmm", "share_of_atoms": 0.5, "formation_energy_eV_per_atom": -0.777, "structure_is_from": "OQMD"}, {"formula": "CaRh2Si2", "space_group": "I4/mmm", "share_of_atoms": 0.5, "formation_energy_eV_per_atom": -1.046, "structure_is_from": "the Materials Project"}], "energy_above_that_mixture_meV_per_atom": -16}, "notes_on_the_results": {"notes": ["The relaxed crystal is itself among the listed phases, one from OQMD.", "No lower state came from starting with parallel spins."]}, "run_times": {"relaxation_and_ground_state": ["The learned potential PET-MAD, first guess at the structure, which DFT may not use (5 atoms): 11 s on 4 vCPUs (AMD EPYC).", "r²SCAN single point, 5 runs (5 atoms): from 7 s (400 k-points, light settings) to 15 s (972 k-points) on 4 vCPUs (AMD EPYC), summing to 54 s.", "r²SCAN relaxation, 2 runs (5 atoms): 17 s (512 k-points, 5 steps) and 22 s (972 k-points, 4 steps) on 4 vCPUs (AMD EPYC).", "r²SCAN single point with band energies (5 atoms, 512 k-points, bands at 210 k-points): 20 s on 4 vCPUs (AMD EPYC).", "Together these used 8.3 vCPU-minutes."]}}